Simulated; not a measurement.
{"formula": "Fe8Co2Ge", "space_group": "C2/m", "property": "relaxed structure and formation energy", "method": {"name": "r²SCAN", "program": "dft", "known_error": "On magnetic metals in our tests, it missed measured formation enthalpies by 0.08 eV per atom and volumes by 2% on average. Its competing phases and elements may have used one too. Put on one zero, their energies agreed within 0.13 meV per atom in nine of ten, but about one magnetic run in fifty ended in another state."}, "notes": ["A learned potential took the relaxation's first steps, and DFT finished it. No distortion of lower symmetry was looked for, except any that an order of spins or orbitals brings, so the crystal may be unstable against one.", "The hull is built from a list of measured and predicted phases of these elements, in the same method. Most of those were relaxed by a learned potential and then loosely by DFT, which in a few left the potential's cell as it was.", "In our tests the cohesive energies of 22 transition metals missed by 0.4 eV per atom on average, and a compound carries its elements' errors in proportion.", "The states at the Fermi level are averaged over about 0.1 eV.", "A label such as Fe1 counts that element's sites, in the structure's order.", "The formation energy is relative to ferromagnetic bcc Fe, ferromagnetic fcc Co (lower in r²SCAN than its usual form) and diamond Ge.", "Our list of phases has no other structure of this formula, so none was compared.", "r²SCAN puts the magnetic metals Cr, Fe and Co too low in energy beside many of their compounds, so one that has been made can seem unstable, most of all where that element is among its competing phases. In our tests, the formation energies of CoSb, Co₂P, Zr₂Co, HfCo₂, FeGe, FeSi and Cr₃Si lay about 0.1 to 0.2 eV per atom above measured ones, but those of Pt's alloys with Cr or Fe (CrPt₃, FePt, FePt₃ and Fe₃Pt) lay about as far below.", "r²SCAN can give a metal moments that are too large, or that the real one lacks, and can choose the wrong order."], "values": {"formation_energy_eV_per_atom": -0.068, "energy_above_hull_meV_per_atom": 53, "cohesive_energy_eV_per_atom": 4.67, "band_gap_eV": 0.0, "states_at_fermi_level_per_eV_per_atom": 0.49, "unenhanced_sommerfeld_coefficient_mJ_per_K2_per_mol_of_atoms": 1.15, "density_g_per_cm3": 8.17, "volume_Å3_per_atom": 11.78, "magnetic_order": "ferromagnetic", "kind_of_order_is_decided_in_this_method": true, "net_moment_μB_per_formula_unit": 24.94, "dimensions_of_bonding": 3, "is_polar": false, "nearest_neighbours_Å": {"Fe–Co": 2.43, "Fe–Fe": 2.47, "Fe–Ge": 2.52}, "neighbours": {"Fe1": "3 Co (2 at 2.47 and 1 at 2.82 Å), 10 Fe (6 at 2.47 to 2.48 and 4 at 2.82 to 2.92 Å) and 1 Ge at 2.81 Å", "Fe2": "3 Co (2 at 2.47 and 1 at 2.88 Å), 10 Fe at 2.48 to 2.92 Å and 1 Ge at 2.86 Å", "Fe3": "3 Co (2 at 2.43 and 1 at 2.79 Å), 9 Fe at 2.48 to 2.94 Å and 2 Ge at 2.54 Å", "Fe4": "11 Fe at 2.47 to 2.94 Å, 2 Ge at 2.52 Å and 1 Co at 2.83 Å", "Co": "10 Fe (6 at 2.43 to 2.47 and 4 at 2.79 to 2.88 Å) and 2 Co at 2.47 Å", "Ge": "12 Fe at 2.52 to 2.86 Å and 2 Ge at 2.92 Å"}, "lowest_mixture_of_other_formulas": [{"formula": "Fe5Co2", "space_group": "R-3m", "share_of_atoms": 0.636, "formation_energy_eV_per_atom": -0.146, "structure_is_from": "Alexandria"}, {"formula": "Fe3Ge", "space_group": "Pm-3m", "share_of_atoms": 0.364, "formation_energy_eV_per_atom": -0.075, "structure_is_from": "the Materials Project"}], "energy_above_that_mixture_meV_per_atom": 53}, "structure": {"cell": {"a": 14.516, "b": 2.918, "c": 6.351, "beta": 105.54}, "sites": [["Fe", "4i", 0.0921, 0, 0.4498], ["Fe", "4i", 0.1811, 0, 0.9033], ["Fe", "4i", 0.3581, 0, 0.8154], ["Fe", "4i", 0.4546, 0, 0.2795], ["Co", "4i", 0.273, 0, 0.3654], ["Ge", "2a", 0, 0, 0]], "relaxed_in": "r²SCAN", "before_relaxation": {"source": "a calculated one from the Alexandria database", "space_group": "C2/m", "cell": {"a": 14.478, "b": 2.904, "c": 6.328, "beta": 105.12}, "sites": [["Fe", "4i", 0.0909, 0, 0.4546], ["Fe", "4i", 0.1814, 0, 0.9082], ["Fe", "4i", 0.3589, 0, 0.8126], ["Fe", "4i", 0.4539, 0, 0.276], ["Co", "4i", 0.2732, 0, 0.3638], ["Ge", "2a", 0, 0, 0]]}}, "notes_on_the_results": {"notes": ["The relaxed crystal is itself among the listed phases, one from Alexandria."]}, "run_times": {"relaxation_and_ground_state": ["The learned potential PET-OMat, first guess at the structure, which DFT may not use (11 atoms): 12 s on 4 vCPUs (AMD EPYC).", "r²SCAN single point, 33 runs: from 16 s (11 atoms, 405 k-points, spin-polarised, light settings) to 91 s (44 atoms, 100 k-points, spin-polarised, light settings) on 4 vCPUs, summing to 25 min.", "r²SCAN single point, 13 runs (spin-polarised): from 11 s (22 atoms, 196 k-points, light settings) to 27 s (22 atoms, 360 k-points) on 16 vCPUs, summing to 3.7 min.", "r²SCAN single point, 5 runs (22 atoms, 225 k-points, spin-polarised, light settings): 3 s each on one H100 GPU, summing to 16 s.", "r²SCAN relaxation (11 atoms, 405 k-points, spin-polarised, 7 steps): 2.0 min on 4 vCPUs (Intel Xeon Platinum 8488C).", "r²SCAN relaxation, 2 runs (22 atoms, 160 k-points, spin-polarised): 5 s (7 steps) and 5 s (6 steps) on one H100 GPU.", "r²SCAN single point (11 atoms, 405 k-points, spin-polarised, light settings): 91 s on 16 vCPUs (Intel Xeon).", "r²SCAN single point (22 atoms, 225 k-points, spin-polarised, light settings): 4.4 min on 32 vCPUs (AMD EPYC).", "r²SCAN single point, with its SCF unconverged (22 atoms, 225 k-points, spin-polarised, light settings): 4.8 min on 16 vCPUs (AMD EPYC).", "r²SCAN single point with band energies, 2 runs (11 atoms, 756 k-points, spin-polarised): 1.9 min (bands at 238 k-points) and 1.9 min (bands at 239 k-points) on 4 vCPUs (AMD EPYC).", "Together these used 7.1 vCPU-hours and 27 s of an H100."]}}